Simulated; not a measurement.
{"formula": "La4Sn5Ge2", "space_group": "P2/m", "property": "orbital make-up of the electronic states", "method": {"name": "r²SCAN, with Löwdin's projections of the states", "program": "our DFT code", "known_error": "In our tests on 61 crystals, our DFT code and VASP agreed within 0.05 eV on a centre and 1 point on a share nine times in ten, but another choice of orbitals often changes a share by 10 to 60% of itself, and typically moves a centre by 0.1 eV, or by 0.3 for an early metal's d and 0.7 for a metal's p."}, "notes": ["Our DFT code projects the states on free atoms' orbitals, made orthogonal by Löwdin's method, and our own script averages over energy, so counts and shares are approximate.", "A shell's centre is the mean energy of the middle 80% of its filled states, over all its element's atoms, and its marks are the means around their 10% and 90% points. Its count includes its share of the bonds, so a formally empty shell has one too.", "Energies are from the Fermi level, and states are counted down to −12 eV, or −17 for La 5d, Sn 5s, Sn 5p, Ge 4s and Ge 4p. A shell may have gaps between its marks, so its centre is a mean and needn't be a level. Weight in a distant band can pull a mark far out, and the centre too.", "Densities of states are of both spins, and are converged to about 5%, except beside narrow peaks and in dips. Those at the Fermi level are averaged over about 0.1 eV, so beside a steep edge they take in its tail.", "The rest of the states lies in shells that aren't named, such as most elements' outer s, or in no orbital, as between the atoms. Most metals' empty p shells aren't projected on, so their neighbours' counts and shares take in part of that weight.", "The d shell of La is wide enough to take in part of the neighbours' states, so its weight in the filled states and at the Fermi level can be too high.", "The f shell of La is empty in the free atom, so its count is mixed in from other states, and its weight in the filled states and at the Fermi level depends much on the projection.", "These states are calculated without spin–orbit coupling, which would split Sn 5p."], "structure": {"cell": {"a": 7.693, "b": 4.556, "c": 8.988, "beta": 93.37}, "sites": [["La", "2m", 0.2637, 0, 0.6028], ["La", "2m", 0.2778, 0, 0.1382], ["Sn", "1b", 0, 0.5, 0], ["Sn", "2n", 0.0487, 0.5, 0.3419], ["Sn", "2n", 0.366, 0.5, 0.8703], ["Ge", "2n", 0.4114, 0.5, 0.3763]], "relaxed_in": "r²SCAN", "starting_structure": "a calculated one from the Alexandria database"}, "values": {"filled_shells": {"La 5d": {"electrons_per_atom": 2.2, "centre_eV": -2.16, "lower_mark_eV": -7.2, "upper_mark_eV": -0.4}, "La 4f": {"electrons_per_atom": 0.1, "centre_eV": -1.43, "lower_mark_eV": -4.9, "upper_mark_eV": -0.2}, "Sn 5s": {"electrons_per_atom": 1.4, "centre_eV": -7.2, "lower_mark_eV": -9.3, "upper_mark_eV": -3.0}, "Sn 5p": {"electrons_per_atom": 2.6, "centre_eV": -2.47, "lower_mark_eV": -6.4, "upper_mark_eV": -0.8}, "Ge 4s": {"electrons_per_atom": 1.4, "centre_eV": -8.7, "lower_mark_eV": -10.5, "upper_mark_eV": -4.0}, "Ge 4p": {"electrons_per_atom": 2.7, "centre_eV": -2.93, "lower_mark_eV": -7.1, "upper_mark_eV": -1.2}}, "states_at_the_fermi_level_per_eV_per_atom": 0.39, "mean_states_per_eV_per_atom_in_ranges_from_the_fermi_level": {"−1.5 to 0 eV": 0.54, "−0.3 to 0 eV": 0.47, "0 to 0.3 eV": 0.41, "0 to 1.5 eV": 0.67}, "shares_at_the_fermi_level_percent": {"La 5d": 39, "Sn 5p": 30, "La 4f": 9, "Ge 4p": 8, "Sn 5s": 6, "Ge 4s": 3, "the rest": 4}, "states_at_the_fermi_level_per_eV_per_atom_of_its_element": {"La 5d": 0.42, "La 4f": 0.096, "Sn 5s": 0.052, "Sn 5p": 0.26, "Ge 4s": 0.065, "Ge 4p": 0.18}}, "ground_state": {"method": "r²SCAN", "program": "our DFT code", "energy_above_hull_meV_per_atom": 10, "magnetic_order": "none"}, "notes_on_the_results": {"notes": ["Within 1.5 eV of the Fermi level the density of states, per eV and atom and averaged over about 0.1 eV, is highest (1.11) at the upper end of that range. Within 1.5 eV of the Fermi level it is lowest (0.36) at −0.65 eV."]}, "run_times": {"this_property": ["Our DFT code, r²SCAN single point with density of states (11 atoms, 160 k-points, 1,080-point k-mesh for the density of states): 61 s on 16 vCPUs (AMD EPYC)."]}}